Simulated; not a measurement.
{"formula": "C15H18ClNO", "space_group": "P2_1", "property": "orbital make-up of the electronic states", "method": {"name": "r²SCAN+rVV10, with Löwdin's projections of the states", "program": "our DFT code", "known_error": "In our tests on 61 crystals, our DFT code and VASP agreed within 0.05 eV on a centre and 1 point on a share nine times in ten, but another choice of orbitals often changes a share by 10 to 60% of itself, and typically moves a centre by 0.1 eV, or by 0.3 for an early metal's d and 0.7 for a metal's p."}, "notes": ["Our DFT code projects the states on free atoms' orbitals, made orthogonal by Löwdin's method, and our own script averages over energy, so counts and shares are approximate.", "A shell's centre is the mean energy of the middle 80% of its filled states, over all its element's atoms, and its marks are the means around their 10% and 90% points. Its count includes its share of the bonds, so a formally empty shell has one too.", "Energies are from the valence-band top, and states are counted down to −12 eV. A shell may have gaps between its marks, so its centre is a mean and needn't be a level. Weight in a distant band can pull a mark far out, and the centre too.", "The shares of the highest filled and the lowest empty state are means over any states that are degenerate with them. Those within 0.3 eV can differ, since a flatter band nearby can outweigh that state.", "The rest of the states lies in shells that aren't named, such as most elements' outer s, or in no orbital, as between the atoms.", "The remaining notes are on the crystal's structure and ground state.", "In a crystal of molecules, the gap in r²SCAN+rVV10 was typically 35 to 45% narrower than by G₀W₀ in our tests."], "caution": "Some of these results are doubtful; see the notes after them.", "structure": {"cell": {"a": 8.491, "b": 8.92, "c": 9.264, "beta": 113.71}, "sites": [["C", "2a", 0.005, -0.0098, 0.3771], ["C", "2a", 0.0214, 0.1445, 0.4016], ["C", "2a", 0.1027, 0.7406, 0.6993], ["C", "2a", 0.1361, 0.4322, 0.7485], ["C", "2a", 0.1747, 0.6315, 0.3167], ["C", "2a", 0.1802, 0.7212, 0.1823], ["C", "2a", 0.2065, 0.0677, 0.1417], ["C", "2a", 0.2458, 0.6833, 0.8242], ["C", "2a", 0.2609, 0.529, 0.8482], ["C", "2a", 0.2601, 0, 0.018], ["C", "2a", 0.327, 0.7671, 0.1759], ["C", "2a", 0.3459, 0.6357, 0.4599], ["C", "2a", 0.3802, 0.7875, 0.9328], ["C", "2a", 0.493, 0.6052, 0.4095], ["C", "2a", 0.502, 0.7272, 0.2973], ["H", "2a", 0.1038, 0.9156, 0.4543], ["H", "2a", 0.0588, 0.7523, 0.0876], ["H", "2a", 0.0894, 0.861, 0.683], ["H", "2a", 0.0702, 0.6716, 0.3469], ["H", "2a", 0.0679, 0.0564, 0.1059], ["H", "2a", 0.1314, 0.1903, 0.4993], ["H", "2a", 0.1495, 0.3126, 0.7717], ["H", "2a", 0.1398, 0.5153, 0.278], ["H", "2a", 0.2713, 0.0164, 0.2568], ["H", "2a", 0.3445, 0.5554, 0.5486], ["H", "2a", 0.3707, 0.4844, 0.9467], ["H", "2a", 0.3643, 0.7467, 0.5155], ["H", "2a", 0.4059, 0.8775, 0.8658], ["H", "2a", 0.3839, 0.0995, 0.4887], ["H", "2a", 0.4143, 0.1917, 0.7606], ["H", "2a", 0.4382, 0.329, 0.6363], ["H", "2a", 0.4997, 0.7273, 0.9976], ["H", "2a", 0.4727, 0.496, 0.3502], ["O", "2a", 0.247, 0.0708, 0.8998], ["N", "2a", 0.3244, 0.8586, 0.0478], ["Cl", "2a", 0.2542, 0.2638, 0.1634]], "relaxed_in": "r²SCAN+rVV10", "starting_structure": "a measured one from the Crystallography Open Database"}, "values": {"filled_shells": {"C 2p": {"electrons_per_atom": 2.9, "centre_eV": -4.47, "lower_mark_eV": -8.7, "upper_mark_eV": -1.0}, "H 1s": {"electrons_per_atom": 0.7, "centre_eV": -5.07, "lower_mark_eV": -9.5, "upper_mark_eV": -2.1}, "O 2p": {"electrons_per_atom": 4.7, "centre_eV": -2.8, "lower_mark_eV": -6.4, "upper_mark_eV": -0.4}, "N 2p": {"electrons_per_atom": 3.4, "centre_eV": -4.99, "lower_mark_eV": -10.2, "upper_mark_eV": -0.3}, "Cl 3p": {"electrons_per_atom": 5.1, "centre_eV": -2.6, "lower_mark_eV": -5.7, "upper_mark_eV": -1.5}}, "shares_within_0.3_eV_of_the_valence_band_top_percent": {"C 2p": 60, "N 2p": 16, "O 2p": 13, "H 1s": 8, "Cl 3p": 2, "the rest": 2}, "shares_within_0.3_eV_of_the_conduction_band_bottom_percent": {"C 2p": 80, "H 1s": 4, "O 2p": 3, "N 2p": 2, "Cl 3p": 2, "the rest": 9}, "shares_of_the_highest_filled_state_percent": {"C 2p": 60, "N 2p": 18, "O 2p": 13, "H 1s": 8, "the rest": 2}, "shares_of_the_lowest_empty_state_percent": {"C 2p": 75, "O 2p": 6, "H 1s": 6, "N 2p": 3, "Cl 3p": 2, "the rest": 8}}, "ground_state": {"method": "r²SCAN+rVV10", "program": "our DFT code", "energy_above_hull_meV_per_atom": 185, "magnetic_order": "none"}, "notes_on_the_results": {"notes": ["What a shell has below the lowest energy that is counted, as in the 2s bands of N, O and F, is left out, so its count can be short. That limit may run through a band here, so the marks and centres of N 2p may depend on it.", "The remaining notes are on the crystal's structure and ground state.", "Its volume ends 8% smaller than in the measured structure from which it began. The calculation leaves out thermal and zero-point expansion."]}, "run_times": {"this_property": ["Our DFT code, r²SCAN+rVV10 single point with density of states (72 atoms, 36 k-points, 7×7×7 k-mesh for the density of states): 6.4 min on 16 vCPUs (Intel Xeon)."]}}